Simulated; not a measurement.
{"subject": "3C-SiC with N on 1.56% of the Si sites (7.6×10²⁰ cm⁻³)", "series": ["Dopants on 1.56% of the Si sites of 3C-SiC (7.6×10²⁰ cm⁻³)", "N on Si in 3C-SiC"], "host": {"name": "3C-SiC", "space_group": "F-43m", "conventional_vectors_ang": {"a": [4.357, 0.0, 0.0], "b": [0.0, 0.0, 4.357], "c": [0.0, -4.357, 0.0]}, "about": "Its lattice was relaxed beforehand in our DFT code, with r²SCAN.", "conduction_edge_at": "X", "valence_edge_at": "Γ"}, "cell": {"about": "One neutral dopant in a periodic cell with the undoped lattice, so the dopants form an ordered array, all of them substitutional, with no pairs, clusters or compensating defects. It doesn't show whether so much can be dissolved, or how much of it would be active in a real sample. In particular, one neutral dopant can't form a negative DX centre by taking another's electron.", "formula": "Si63C64N", "nearest_dopants_apart_ang": 12.3, "vectors_ang": [[0.0, 8.713, 8.713], [8.713, 0.0, 8.713], [8.713, 8.713, 0.0]]}, "structure": {"method": "r²SCAN in VASP 6.6.1 (our patched build), on a k-mesh of 3×3×3, through Γ, with our own optimiser. PBEsol first relaxed 6 starts with no symmetry in a cell of 64 atoms: the dopant on its site, with its neighbours moved out or in, with a bond broken in either of two ways, and shaken. r²SCAN then relaxed the lowest few there, each with the symmetry that it nearly had, and the best once more with no symmetry and a bond stretched. The lowest, and up to three others that might be lower at this concentration, were then relaxed in this cell. A form with less symmetry is taken only if it's lower by about 0.03 eV. In r²SCAN, a dopant whose valence differs from the replaced atom's began with a moment, and unless one is given lost it, or was lower without it. A hybrid's own relaxation, which wasn't run, might trap a carrier that this leaves free.", "site": "Si site, beside 4 C", "point_group": "3m", "keeps_the_site's_symmetry": false, "dopant's_move_ang": 0.33, "bonds_ang": ["C 1.601", "C 1.601", "C 1.601", "C 2.428"], "moment_bohr_magnetons": 1.0, "the_replaced_atom's_bonds_ang": ["C 1.887", "C 1.887", "C 1.887", "C 1.887"], "atoms_near_the_dopant_ang": ["N 0.000 0.000 0.000", "C 1.094 0.827 0.827", "C -0.827 -1.094 0.827", "C -0.827 0.827 -1.094", "C 1.402 -1.402 -1.402", "Si 0.151 1.992 1.992", "Si -1.992 -0.151 1.992", "Si -1.992 1.992 -0.151", "Si 2.318 1.944 -0.214", "Si -1.944 -2.318 -0.214", "Si 2.318 -0.214 1.944", "Si 0.214 -2.318 1.944", "Si -1.944 -0.214 -2.318", "Si 0.214 1.944 -2.318", "C -0.915 0.915 3.098", "C -0.915 3.098 0.915", "C -3.098 0.915 0.915", "Si 0.214 -2.382 -2.382", "Si 2.382 -0.214 -2.382", "Si 2.382 -2.382 -0.214", "C 1.275 -1.275 3.081", "C 1.275 3.081 -1.275", "C -3.081 -1.275 -1.275", "C 3.450 0.889 -1.284", "C -0.889 -3.450 -1.284", "C 3.450 -1.284 0.889", "C 1.284 -3.450 0.889", "C -0.889 -1.284 -3.450", "C 1.284 0.889 -3.450", "Si 0.183 -0.183 4.170", "Si 0.183 4.169 -0.183", "Si -4.169 -0.183 -0.183"], "other_forms": [{"energy_over_it_eV": 0.41, "site": "Si site, beside 4 C", "point_group": "-43m", "keeps_the_site's_symmetry": true, "dopant's_move_ang": 0.0, "bonds_ang": ["C 1.748", "C 1.748", "C 1.748", "C 1.748"]}]}, "lattice_strain": {"method": "r²SCAN in VASP 6.6.1 (our patched build): the doped cell's stress, less the undoped cell's and corrected for the plane waves' cutoff and the forces left on its atoms, over the host's stiffness. This is the strain that would free the cell, to first order, averaged over the dopant's orientations. It includes the free carriers' own effect. The bands below are at the undoped lattice, and the gap's further change is the undoped host's under this strain, in r²SCAN.", "known_error": "Against measured lattices, for 17 dopants in Si, Ge, diamond, GaAs, GaSb and two oxides, the median error in the strain over the dopants' density was 0.25 Å³, or 9%, with every sign right, which passed our check. In those oxides, Nb's in SrTiO₃ was 1% too large, and Sn's in In₂O₃ 37% too small. It has no layered host.", "mean_linear_strain_percent": -0.133, "linear_strain_over_the_dopants'_density_ang3": -1.76, "gap's_further_change_eV": -0.003}, "bands": {"method": "Each method is a self-consistent run in VASP 6.6.1 (our patched build) on the structure above, with a Gaussian smearing of 0.08 eV and no spin–orbit coupling. Our own script unfolds its orbitals by projecting them on the host's Bloch states. A doped cell's band edge is where most of the weight of the host's edge state has gone, so the dopant's own states may lie in the gap beyond it. Where the dopant splits degenerate states, an edge or valley is the mean of those that fold onto one k-point of the cell. Changes are from the same cell with no dopant, and an edge's own shift is against the mean potential at the cores of the host's atoms beyond the dopant's neighbours. A share on an atom is that of the weight within all the atoms' spheres. Carriers count as free where over half of their orbital (or 35%, if that gives a whole number of them) lies on the host's few states nearest the edge, or nearly all on its nearest dozen, and the edge itself holds some. Two filled orbitals that share one such state evenly count as one. The plane waves reach 430 eV, with the PAW files C_GW, N_GW and Si_GW. The array folds host states near the conduction edge onto each other, and the dopant's self-consistent potential mixes them. The scattering potential is the root-mean-square matrix element between those that first become nearly level, about 0.00 eV from the edge and 1.44 Å⁻¹ apart, times the cell's volume. Where a second band is nearly level at the same wavevector, the mean includes the element with it too, which may be zero by symmetry. In the Born approximation the rate of scattering between them goes as its square. It isn't a mobility, and says nothing of scattering between other states. It's left out where the dopant mixes them strongly with further levels. Levels are from the doped cell's valence edge, and their ranges are over the k-points that were run. The dopant's own are the states with over a quarter of their weight on it, within the energies that were looked at. For these levels, an edge that isn't well defined is taken as the undoped cell's, aligned by the potential at the cores, or, in a cell with no free carriers or partly filled band, as its lowest empty level, if that is higher.", "known_error": "Which of a dopant's carriers are bound, and its own levels, weren't checked against measurements, and one dopant in a cell can't be a mixture of charge states. Mo on 6.25% of In₂O₃'s In sites has no free electrons here in HSE06, though measured Mo-doped films have 2 to 5×10²⁰ cm⁻³. In our tests on F in ZnO and Al in Si, a cutoff of 620 eV with finer grids moved the meta-GGAs' change of gap, Fermi level and mass by at most 1%. For Al in 54 atoms of Si, a finer k-mesh moved HSE06's by 3%, 1% and under 1%. The array's shape matters. For 147 dopants in two shapes of cell, scaled to one concentration, r²SCAN's change of gap differed by a median of 0.012 eV (28% of it), and for one in ten by over 0.04 eV, or more than its own size.", "r²SCAN, a meta-GGA": {"k_mesh": "3×3×3, through Γ", "spin": "It was started with a moment, and the array's moments are all parallel. An edge's level is the two spins' mean.", "outcome": "It gives no free carriers.", "moment_bohr_magnetons": {"cell": 1.0, "in_the_dopant's_sphere": 0.2, "in_its_neighbours'": 0.29}, "undoped_gap_eV": 1.72, "conduction_edge": {"shift_eV": 0.058, "weight_kept_percent": 94, "on_the_dopant_percent": 1.4, "split_in_the_minority_spin_between": [{"shift_eV": -0.006, "weight_percent": 28}, {"shift_eV": 0.069, "weight_percent": 66}], "minority_spin_over_majority_eV": -0.023}, "valence_edge": {"note": "It isn't well defined, since the dopant spreads its weight over levels that lie well apart.", "split_in_the_minority_spin_between": [{"shift_eV": -0.195, "weight_percent": 18}, {"shift_eV": -0.004, "weight_percent": 65}, {"shift_eV": 0.535, "weight_percent": 14}]}, "gap_between_the_cell's_filled_and_empty_bands_at_the_k_points_run_eV": 0.637, "scattering_potential_for_electrons_eV_ang3": 23.0, "impurity_bands_in_the_gap": [{"spin": "minority", "mean_eV": 0.37, "range_eV": [0.18, 0.54], "filled_percent": 100, "on_the_dopant_percent": 22, "on_its_neighbours_percent": 24, "can_hold_electrons": 1}, {"spin": "majority", "mean_eV": 1.0, "range_eV": [0.81, 1.08], "filled_percent": 100, "on_the_dopant_percent": 36, "on_its_neighbours_percent": 31, "can_hold_electrons": 1}], "dopant's_own_levels": [{"shell": "p", "lies": "in the gap", "spin": "majority", "mean_eV": 1.0, "range_eV": [0.81, 1.08], "filled_percent": 100, "on_the_dopant_percent": 36}], "energies_looked_at_eV": [-0.7, 5.3]}, "TASK, a meta-GGA made for band gaps": {"k_mesh": "3×3×3, through Γ", "spin": "It was started with a moment, and the array's moments are all parallel. An edge's level is the two spins' mean.", "outcome": "It gives no free carriers.", "moment_bohr_magnetons": {"cell": 1.0, "in_the_dopant's_sphere": 0.24, "in_its_neighbours'": 0.29}, "undoped_gap_eV": 1.99, "conduction_edge": {"shift_eV": 0.054, "weight_kept_percent": 87, "on_the_dopant_percent": 2.1, "split_in_the_minority_spin_between": [{"shift_eV": -0.084, "weight_percent": 21}, {"shift_eV": 0.075, "weight_percent": 66}, {"shift_eV": 0.247, "weight_percent": 10}], "minority_spin_over_majority_eV": -0.035}, "valence_edge": {"note": "It isn't well defined, since the dopant spreads its weight over levels that lie well apart.", "split_in_the_minority_spin_between": [{"shift_eV": -0.208, "weight_percent": 18}, {"shift_eV": 0.004, "weight_percent": 65}, {"shift_eV": 0.573, "weight_percent": 14}]}, "gap_between_the_cell's_filled_and_empty_bands_at_the_k_points_run_eV": 0.731, "impurity_bands_in_the_gap": [{"spin": "minority", "mean_eV": 0.4, "range_eV": [0.2, 0.57], "filled_percent": 100, "on_the_dopant_percent": 20, "on_its_neighbours_percent": 25, "can_hold_electrons": 1}, {"spin": "majority", "mean_eV": 1.09, "range_eV": [0.89, 1.17], "filled_percent": 100, "on_the_dopant_percent": 34, "on_its_neighbours_percent": 33, "can_hold_electrons": 1}], "dopant's_own_levels": [{"shell": "p", "lies": "in the gap", "spin": "majority", "mean_eV": 1.09, "range_eV": [0.89, 1.17], "filled_percent": 100, "on_the_dopant_percent": 34}], "energies_looked_at_eV": [-0.8, 5.5]}, "LAK, a meta-GGA made for gaps and bonding": {"k_mesh": "3×3×3, through Γ", "spin": "It was started with a moment, and the array's moments are all parallel. An edge's level is the two spins' mean.", "outcome": "It gives no free carriers.", "moment_bohr_magnetons": {"cell": 1.0, "in_the_dopant's_sphere": 0.21, "in_its_neighbours'": 0.29}, "undoped_gap_eV": 2.134, "gap_change_eV": 0.048, "conduction_edge": {"shift_eV": 0.051, "weight_kept_percent": 89, "on_the_dopant_percent": 1.7, "split_in_the_minority_spin_between": [{"shift_eV": -0.053, "weight_percent": 23}, {"shift_eV": 0.07, "weight_percent": 66}, {"shift_eV": 0.243, "weight_percent": 8}], "minority_spin_over_majority_eV": -0.026}, "valence_edge": {"shift_eV": 0.003, "weight_kept_percent": 84, "on_the_dopant_percent": 1.1, "split_in_the_minority_spin_between": [{"shift_eV": -0.192, "weight_percent": 19}, {"shift_eV": -0.002, "weight_percent": 65}, {"shift_eV": 0.573, "weight_percent": 13}], "minority_spin_over_majority_eV": -0.095}, "gap_between_the_cell's_filled_and_empty_bands_at_the_k_points_run_eV": 0.883, "impurity_bands_in_the_gap": [{"spin": "minority", "mean_eV": 0.41, "range_eV": [0.23, 0.57], "filled_percent": 100, "on_the_dopant_percent": 23, "on_its_neighbours_percent": 24, "can_hold_electrons": 1}, {"spin": "majority", "mean_eV": 1.12, "range_eV": [0.94, 1.2], "filled_percent": 100, "on_the_dopant_percent": 36, "on_its_neighbours_percent": 33, "can_hold_electrons": 1}], "dopant's_own_levels": [{"shell": "p", "lies": "in the gap", "spin": "majority", "mean_eV": 1.12, "range_eV": [0.94, 1.2], "filled_percent": 100, "on_the_dopant_percent": 36}], "energies_looked_at_eV": [-0.8, 5.7], "notes": ["The cell's own gap is narrower than that between these edges, since other states lie between them."]}, "no_result": {"HSE06": "It wasn't run in this cell."}, "agreement": "The methods agree on the number of free carriers."}, "run_times": ["PBEsol relaxation of a doped cell in VASP, 6 runs (64 atoms): 199 to 392 s each on 8 vCPUs (AMD EPYC).", "r²SCAN relaxation of a doped cell in VASP, 3 runs (64 to 128 atoms): 513 to 2,124 s each on 16 vCPUs (AMD EPYC).", "r²SCAN relaxation of a doped cell in VASP, 2 runs (64 to 128 atoms): 1,642 to 2,169 s each on 32 vCPUs (AMD EPYC).", "r²SCAN bands of the doped cell in VASP (128 atoms): 1,078 s on 32 vCPUs (AMD EPYC).", "r²SCAN bands of the undoped cell in VASP (128 atoms): 610 s on 32 vCPUs (AMD EPYC).", "TASK bands of the doped cell in VASP (128 atoms): 1,405 s on 32 vCPUs (Intel Xeon).", "TASK bands of the undoped cell in VASP (128 atoms): 574 s on 32 vCPUs (AMD EPYC).", "LAK bands of the doped cell in VASP (128 atoms): 1,630 s on 32 vCPUs (AMD EPYC).", "LAK bands of the undoped cell in VASP (128 atoms): 534 s on 32 vCPUs (AMD EPYC).", "r²SCAN stress of the doped cell in VASP (128 atoms): 1,758 s on 32 vCPUs (AMD EPYC).", "r²SCAN stress of the undoped cell in VASP (128 atoms): 735 s on 32 vCPUs (AMD EPYC)."]}